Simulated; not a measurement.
{"material": "amorphous SiO₂/largely crystalline HfO₂ with an oxide layer of 50% Ba and 50% Sc", "family": "dipole layers between amorphous silica and largely crystalline hafnia", "design": {"dopant": "Sc", "codopant": "Ba", "share": 50}, "added_cations_1e14_per_cm2": {"Ba": 3.63, "Sc": 3.63}, "method": "Learned potentials made this structure. NEP89 quenched the two films, and PET-MAD relaxed them, and then, with every mass set to 25 u, melted the middle of the stack at 5000 K, held it at 3200 K for 4.5 ps, cooled it to 1400 K in 9 ps and then to 100 K, and relaxed it. r²SCAN at 500 eV (PAW, Γ point, dipole correction) then relaxed it for up to 12 steps, towards 0.12 eV/Å. Atoms tagged 0 stayed where the potentials put them, and those tagged 2 moved as one body. The undoped stacks' and crystalline oxides' values were calculated beforehand in the DFT code, with the same PAW files. A threshold shift is the vacuum step of a blank, which is the same stack with a layer of HfO₂, less this stack's.", "check_against_measurements": "This method missed its check: for six elements, differences between mean shifts were 0.32 V off, where 0.25 was allowed and predicting no change gives 0.44. That supports a large change's direction, and not its size. The other quantities are unchecked. No measured shift was compared for Ba. Measured with Sc alone, in other stacks: −0.05 V for a whole film of its oxide, with fixed charge taken out (Adachi et al., ECS Transactions 11(4), 157, 2007).", "limits": "There is no silicon channel, gate metal or fixed charge, and the layer was put at the interface by hand. The potentials have no explicit long-range electrostatics. PET-MAD's energies favour large dipoles more than r²SCAN's do, so it probably exaggerates differences between layers. The slab's free faces can set its gap. The melt's height is fixed by an assumed volume for each oxide, which the added thickness mostly repeats.", "note": "This is one small glass. Its step scatters from glass to glass by 0.6 to 1.2 V, depending on the layer, so only the mean of many is a prediction. A state's shares are as the DFT code divides it among the atoms, and another division would give other shares.", "zero_of_the_shifts": "The blank only adds HfO₂ to HfO₂, which should shift nothing, yet its vacuum step lies 0.26 ± 0.05 V from that of the stack with no layer, for an unknown cause. So the zero of these shifts is unsure by about that much, and those from the blank were mostly more negative than the measured ones.", "threshold_shift_of_all_cells_V": {"mean": -0.88, "standard_error": 0.081, "cells": 128, "mean_from_the_stack_with_no_layer": -0.615}, "r2SCAN": {"vacuum_step_hafnia_less_silica_eV": 0.19, "slab_gap_eV": 3.483, "highest_filled_state_shares": {"Si": 0.0, "O": 0.95, "Hf": 0.05, "Ba": 0.0, "Sc": 0.0}, "lowest_empty_state_shares": {"Si": 0.04, "O": 0.53, "Hf": 0.01, "Ba": 0.39, "Sc": 0.03}, "threshold_shift_V": -1.796, "largest_force_left_eV_per_angstrom": 0.11, "dopants": {"Ba": {"effective_coordination_number": 4.24, "oxygen_bond_angstrom": 2.676, "share_of_its_oxygens_on_Si": 0.61, "share_of_its_oxygens_on_Hf": 0.44}, "Sc": {"effective_coordination_number": 5.32, "oxygen_bond_angstrom": 2.092, "share_of_its_oxygens_on_Si": 0.5, "share_of_its_oxygens_on_Hf": 0.61}}, "Si_O_Si_bridges": 41, "oxygens_on_one_Si": 14, "O_O_bonds": 0}, "structure_from_the_learned_potentials": {"cell_angstrom": [10.5, 10.5, 29.0], "elements": "Si Si O O Si O O Si O Si Si Si O O O O Si Si O O O O Si O O O O O Si O Si O O O O O Si O Si O Si O O O O O O O O O Si O Si Si Si Si O Si O O O O O Si Si O O O O O O Si O Hf O Hf O O O O O O O O O Hf O Hf Hf O O O O O O Hf Hf O Hf Hf O O O O O O Hf Hf O Hf Hf Hf O O Hf O Hf O O Hf O Hf O O Hf Hf O Hf O O O O O O Hf O O O O Hf O Hf O O Ba O Sc O Ba O O O Sc O O O Ba Sc O Ba Sc O", "tags": "011000010001101000101101010110100101011010111000000101110001111011010101222121111121211212211212111121122221112122212222222212112221112211221111111111111111111111", "positions_angstrom": [[4.136, 7.156, 6.239], [4.815, 1.4, 15.478], [7.708, 2.345, 10.72], [8.192, 3.64, 8.557], [0.783, 10.255, 5.891], [3.46, 0.611, 8.923], [5.888, 6.121, 8.457], [4.326, 7.043, 12.072], [10.328, 5.417, 7.836], [1.398, 2.364, 6.384], [1.23, 7.497, 5.81], [4.702, 7.642, 14.927], [5.671, 1.514, 12.024], [1.045, 3.868, 5.96], [2.869, 2.747, 10.132], [9.166, 0.664, 8.756], [3.33, 0.616, 7.315], [4.938, 7.411, 8.854], [4.884, 5.637, 12.551], [4.761, 0.127, 6.776], [6.054, 7.707, 15.748], [4.596, 9.304, 18.317], [5.347, 4.935, 7.435], [3.194, 0.597, 11.642], [4.253, 4.158, 8.344], [4.362, 0.643, 14.009], [7.31, 9.97, 6.992], [1.2, 6.514, 9.874], [8.411, 4.648, 12.772], [4.71, 5.647, 6.12], [8.706, 3.439, 10.065], [0.608, 2.029, 7.765], [0.932, 1.259, 5.255], [1.106, 0.691, 10.036], [3.703, 7.352, 7.798], [3.312, 5.261, 10.418], [5.804, 9.42, 7.06], [5.423, 3.636, 10.561], [2.72, 8.178, 16.918], [8.168, 1.87, 6.61], [0.003, 1.496, 9.153], [9.794, 10.191, 6.487], [3.366, 1.284, 16.163], [3.538, 2.949, 12.81], [2.681, 7.192, 11.955], [0.265, 6.257, 5.366], [1.03, 7.616, 7.439], [5.348, 8.243, 5.992], [2.071, 10.156, 6.909], [5.714, 8.797, 8.564], [7.937, 3.423, 6.984], [10.173, 2.783, 10.074], [8.584, 0.428, 7.234], [2.657, 1.153, 10.195], [3.974, 3.911, 9.906], [2.008, 5.932, 11.109], [6.418, 3.913, 6.807], [10.377, 4.962, 6.273], [2.784, 7.264, 5.382], [4.884, 7.481, 10.525], [0.408, 0.567, 16.47], [8.676, 4.732, 11.071], [1.107, 1.751, 14.119], [0.256, 6.779, 8.604], [4.182, 1.495, 12.65], [6.981, 3.75, 12.79], [2.973, 2.084, 6.686], [9.467, 7.529, 9.159], [0.846, 8.879, 5.04], [2.454, 4.045, 15.032], [8.918, 4.305, 6.029], [6.426, 2.845, 11.55], [3.446, 0.34, 23.896], [10.066, 7.337, 22.433], [5.932, 2.088, 22.133], [8.24, 5.663, 19.812], [5.93, 5.587, 22.14], [5.97, 0.62, 16.285], [3.992, 4.661, 17.971], [9.767, 7.318, 20.303], [6.726, 5.6, 18.139], [4.546, 7.269, 20.192], [0.68, 9.086, 22.14], [1.594, 5.507, 18.343], [0.678, 5.588, 22.146], [0.485, 7.279, 18.664], [9.521, 3.817, 13.598], [2.153, 2.088, 23.525], [5.877, 0.36, 18.403], [8.694, 3.836, 23.901], [8.655, 2.093, 21.937], [7.141, 9.124, 18.128], [9.737, 3.88, 20.256], [3.408, 2.095, 21.941], [7.262, 0.388, 19.942], [10.065, 3.837, 22.43], [3.168, 2.047, 19.838], [0.344, 3.662, 16.59], [0.485, 3.79, 18.649], [8.344, 2.129, 19.855], [5.93, 9.086, 22.137], [7.106, 2.279, 18.125], [1.993, 7.39, 19.987], [3.406, 9.085, 21.944], [3.444, 3.837, 23.899], [8.652, 5.586, 21.944], [2.152, 5.586, 23.529], [3.287, 9.106, 19.84], [9.894, 9.017, 18.326], [0.51, 0.316, 18.539], [2.152, 9.086, 23.528], [1.596, 2.138, 16.079], [8.694, 0.34, 23.891], [8.693, 7.337, 23.903], [7.401, 9.086, 23.526], [2.013, 9.168, 18.006], [10.069, 0.338, 22.424], [6.253, 3.836, 23.951], [3.403, 5.586, 21.943], [7.403, 2.088, 23.521], [3.443, 7.336, 23.898], [4.818, 0.338, 22.426], [6.255, 0.339, 23.951], [1.003, 3.836, 23.957], [3.175, 5.56, 19.754], [7.401, 5.586, 23.528], [7.241, 7.397, 19.976], [5.754, 3.797, 18.626], [1.006, 0.338, 23.951], [1.003, 7.339, 23.96], [6.253, 7.338, 23.953], [3.516, 8.69, 15.568], [9.787, 0.296, 20.265], [1.752, 2.121, 18.242], [4.815, 3.837, 22.425], [8.655, 9.083, 21.943], [7.222, 3.886, 20.089], [4.555, 0.32, 20.328], [0.681, 2.089, 22.137], [4.816, 7.335, 22.427], [4.614, 2.034, 18.455], [8.387, 9.105, 19.779], [1.413, 7.285, 16.448], [2.034, 3.804, 20.085], [8.53, 1.996, 15.978], [1.234, 4.96, 12.077], [2.732, 5.432, 16.578], [9.564, 5.762, 18.247], [8.301, 6.73, 15.915], [5.306, 2.92, 15.135], [3.68, 7.085, 17.631], [4.715, 8.098, 13.3], [4.353, 4.353, 14.045], [2.027, 0.282, 19.948], [4.026, 6.15, 15.07], [9.716, 2.014, 18.403], [7.84, 7.367, 10.801], [1.08, 3.633, 13.504], [4.581, 3.923, 20.313], [1.927, 9.846, 13.868], [5.789, 7.562, 18.419], [8.207, 6.148, 13.262]]}, "structure_after_r2SCAN": {"cell_angstrom": [10.5, 10.5, 29.0], "elements": "Si Si O O Si O O Si O Si Si Si O O O O Si Si O O O O Si O O O O O Si O Si O O O O O Si O Si O Si O O O O O O O O O Si O Si Si Si Si O Si O O O O O Si Si O O O O O O Si O Hf O Hf O O O O O O O O O Hf O Hf Hf O O O O O O Hf Hf O Hf Hf O O O O O O Hf Hf O Hf Hf Hf O O Hf O Hf O O Hf O Hf O O Hf Hf O Hf O O O O O O Hf O O O O Hf O Hf O O Ba O Sc O Ba O O O Sc O O O Ba Sc O Ba Sc O", "tags": "011000010001101000101101010110100101011010111000000101110001111011010101222121111121211212211212111121122221112122212222222212112221112211221111111111111111111111", "positions_angstrom": [[4.136, 7.156, 6.239], [4.489, 1.338, 15.407], [7.659, 2.29, 10.709], [8.192, 3.64, 8.557], [0.783, 10.255, 5.891], [3.46, 0.611, 8.923], [5.888, 6.121, 8.457], [4.279, 7.004, 12.074], [10.328, 5.417, 7.836], [1.398, 2.364, 6.384], [1.23, 7.497, 5.81], [4.357, 7.583, 14.901], [5.641, 1.402, 12.01], [1.045, 3.868, 5.96], [2.77, 2.735, 10.047], [9.166, 0.664, 8.756], [3.33, 0.616, 7.315], [4.938, 7.411, 8.854], [4.838, 5.6, 12.551], [4.761, 0.127, 6.776], [5.63, 7.596, 15.844], [4.164, 9.254, 18.136], [5.347, 4.935, 7.435], [3.154, 0.542, 11.561], [4.253, 4.158, 8.344], [4.187, 0.57, 13.927], [7.31, 9.97, 6.992], [1.28, 6.546, 9.797], [8.234, 4.641, 12.736], [4.71, 5.647, 6.12], [8.645, 3.406, 10.075], [0.608, 2.029, 7.765], [0.932, 1.259, 5.255], [1.064, 0.664, 10.012], [3.703, 7.352, 7.798], [3.285, 5.203, 10.45], [5.804, 9.42, 7.06], [5.363, 3.526, 10.52], [2.264, 8.126, 16.73], [8.168, 1.87, 6.61], [-0.015, 1.511, 9.151], [9.794, 10.191, 6.487], [2.996, 1.185, 15.978], [3.513, 2.898, 12.67], [2.64, 7.152, 11.932], [0.265, 6.257, 5.366], [1.03, 7.616, 7.439], [5.348, 8.243, 5.992], [2.071, 10.156, 6.909], [5.714, 8.797, 8.564], [7.937, 3.423, 6.984], [10.127, 2.776, 10.093], [8.584, 0.428, 7.234], [2.608, 1.141, 10.158], [3.921, 3.868, 9.891], [1.97, 5.914, 11.073], [6.418, 3.913, 6.807], [10.377, 4.962, 6.273], [2.784, 7.264, 5.382], [4.854, 7.455, 10.518], [-0.019, 0.548, 16.243], [8.538, 4.709, 11.048], [0.878, 1.708, 13.891], [0.256, 6.779, 8.604], [4.12, 1.43, 12.581], [6.856, 3.685, 12.771], [2.973, 2.084, 6.686], [9.463, 7.496, 9.184], [0.846, 8.879, 5.04], [2.205, 3.954, 14.846], [8.918, 4.305, 6.029], [6.352, 2.759, 11.533], [2.972, 0.308, 23.694], [9.591, 7.306, 22.231], [5.458, 2.057, 21.931], [7.777, 5.61, 19.62], [5.455, 5.556, 21.938], [5.63, 0.532, 16.183], [3.55, 4.622, 17.753], [9.306, 7.282, 20.1], [6.318, 5.533, 17.943], [4.088, 7.224, 19.987], [0.206, 9.054, 21.938], [1.155, 5.496, 18.165], [0.204, 5.557, 21.944], [0.044, 7.244, 18.503], [9.341, 3.816, 13.541], [1.678, 2.057, 23.323], [5.444, 0.313, 18.28], [8.22, 3.805, 23.699], [8.181, 2.062, 21.735], [6.72, 9.112, 17.951], [9.279, 3.848, 20.042], [2.934, 2.064, 21.739], [6.821, 0.361, 19.793], [9.591, 3.806, 22.228], [2.728, 2.011, 19.638], [0.071, 3.675, 16.37], [0.066, 3.757, 18.462], [7.908, 2.105, 19.657], [5.456, 9.055, 21.935], [6.687, 2.256, 17.95], [1.534, 7.375, 19.815], [2.932, 9.054, 21.742], [2.969, 3.806, 23.697], [8.178, 5.555, 21.742], [1.677, 5.555, 23.327], [2.841, 9.063, 19.645], [9.454, 8.97, 18.112], [0.068, 0.274, 18.343], [1.677, 9.055, 23.326], [1.233, 2.068, 15.913], [8.22, 0.309, 23.689], [8.218, 7.306, 23.701], [6.926, 9.055, 23.323], [1.564, 9.132, 17.799], [9.594, 0.307, 22.222], [5.779, 3.805, 23.748], [2.929, 5.555, 21.741], [6.928, 2.057, 23.319], [2.969, 7.305, 23.696], [4.344, 0.307, 22.224], [5.781, 0.308, 23.748], [0.529, 3.805, 23.754], [2.746, 5.546, 19.554], [6.926, 5.555, 23.326], [6.791, 7.355, 19.75], [5.311, 3.758, 18.434], [0.531, 0.307, 23.749], [0.528, 7.308, 23.758], [5.778, 7.307, 23.751], [3.144, 8.644, 15.425], [9.341, 0.268, 20.042], [1.337, 2.062, 18.036], [4.34, 3.806, 22.223], [8.18, 9.052, 21.74], [6.752, 3.843, 19.92], [4.097, 0.288, 20.121], [0.206, 2.058, 21.935], [4.341, 7.304, 22.225], [4.182, 1.996, 18.257], [7.942, 9.068, 19.589], [0.98, 7.243, 16.205], [1.578, 3.763, 19.87], [8.105, 1.993, 15.815], [1.087, 4.98, 11.974], [2.261, 5.376, 16.395], [9.134, 5.707, 18.054], [7.969, 6.745, 15.875], [5.02, 2.865, 15.115], [3.2, 7.036, 17.47], [4.612, 8.06, 13.307], [4.12, 4.304, 13.997], [1.573, 0.24, 19.743], [3.638, 6.116, 14.922], [9.297, 1.998, 18.181], [7.759, 7.324, 10.788], [0.852, 3.6, 13.363], [4.114, 3.897, 20.102], [1.71, 9.85, 13.663], [5.358, 7.527, 18.18], [8.022, 6.149, 13.194]]}, "run_times": ["melt and quench of 2 cells with the learned potential PET-MAD, 64 runs (162 atoms): 1,989 to 7,762 s each on 4 vCPUs (AMD EPYC, Intel Xeon).", "r²SCAN relaxation, 128 runs (162 atoms): 109 to 644 s each on 16 vCPUs (AMD EPYC, Intel Xeon).", "HSE06 single point, 4 runs (162 atoms): 524 to 730 s each on 16 vCPUs (AMD EPYC)."]}